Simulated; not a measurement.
{"material": "amorphous SiO₂/largely crystalline HfO₂ with an oxide layer of 75% Ge and 25% Ca", "family": "dipole layers between amorphous silica and largely crystalline hafnia", "design": {"dopant": "Ge", "codopant": "Ca", "share": 25}, "added_cations_1e14_per_cm2": {"Ca": 1.81, "Ge": 5.44}, "method": "Learned potentials made this structure. NEP89 quenched the two films, and PET-MAD relaxed them, and then, with every mass set to 25 u, melted the middle of the stack at 5000 K, held it at 3200 K for 4.5 ps, cooled it to 1400 K in 9 ps and then to 100 K, and relaxed it. r²SCAN at 500 eV (PAW, Γ point, dipole correction) then relaxed it for up to 12 steps, towards 0.12 eV/Å. Atoms tagged 0 stayed where the potentials put them, and those tagged 2 moved as one body. The undoped stacks' and crystalline oxides' values were calculated beforehand in the DFT code, with the same PAW files. A threshold shift is the vacuum step of a blank, which is the same stack with a layer of HfO₂, less this stack's.", "check_against_measurements": "This method missed its check: for six elements, differences between mean shifts were 0.32 V off, where 0.25 was allowed and predicting no change gives 0.44. That supports a large change's direction, and not its size. The other quantities are unchecked. No measured shift was compared for Ca. No measured shift was compared for Ge.", "limits": "There is no silicon channel, gate metal or fixed charge, and the layer was put at the interface by hand. The potentials have no explicit long-range electrostatics. PET-MAD's energies favour large dipoles more than r²SCAN's do, so it probably exaggerates differences between layers. The slab's free faces can set its gap. The melt's height is fixed by an assumed volume for each oxide, which the added thickness mostly repeats.", "note": "This is one small glass. Its step scatters from glass to glass by 0.6 to 1.2 V, depending on the layer, so only the mean of many is a prediction. A state's shares are as the DFT code divides it among the atoms, and another division would give other shares.", "zero_of_the_shifts": "The blank only adds HfO₂ to HfO₂, which should shift nothing, yet its vacuum step lies 0.26 ± 0.05 V from that of the stack with no layer, for an unknown cause. So the zero of these shifts is unsure by about that much, and those from the blank were mostly more negative than the measured ones. This layer's mean shift is negative from the blank and positive from the stack with no layer, so the calculation doesn't show which way it moves a threshold.", "threshold_shift_of_all_cells_V": {"mean": -0.26, "standard_error": 0.087, "cells": 128, "mean_from_the_stack_with_no_layer": 0.005}, "r2SCAN": {"vacuum_step_hafnia_less_silica_eV": -2.173, "slab_gap_eV": 3.452, "highest_filled_state_shares": {"O": 0.96, "Si": 0.04, "Hf": 0.0, "Ge": 0.0, "Ca": 0.0}, "lowest_empty_state_shares": {"O": 0.54, "Si": 0.0, "Hf": 0.12, "Ge": 0.33, "Ca": 0.01}, "threshold_shift_V": 0.785, "largest_force_left_eV_per_angstrom": 0.237, "dopants": {"Ca": {"effective_coordination_number": 5.25, "oxygen_bond_angstrom": 2.363, "share_of_its_oxygens_on_Si": 0.36, "share_of_its_oxygens_on_Hf": 0.73}, "Ge": {"effective_coordination_number": 4.1, "oxygen_bond_angstrom": 1.786, "share_of_its_oxygens_on_Si": 0.25, "share_of_its_oxygens_on_Hf": 0.55}}, "Si_O_Si_bridges": 46, "oxygens_on_one_Si": 6, "O_O_bonds": 0}, "structure_from_the_learned_potentials": {"cell_angstrom": [10.5, 10.5, 29.0], "elements": "O O O Si O O Si Si O O O O O O Si O O Si Si O O O Si O O Si Si Si Si O O O Si Si O O O O O O O O O Si O Si O O O O O O Si Si Si O Si O Si O Si O O Si O Si Si O O O O O O O Hf O O O Hf O O O Hf O O O O Hf Hf Hf O Hf Hf Hf O Hf Hf O Hf O Hf Hf O O O Hf Hf O O O O O Hf O O O Hf O O O Hf Hf O Hf O Hf Hf O O O O O O O O O Hf O O O O O O O O Ge O O Ge Ge Ge O O Ca O Ge Ca O O O O O Ge O O O", "tags": "0010101110110011100001100000111101010111100011001100110001111111000011002121222112111212221121211121112122122111121222122221211111122211222212121111111111111111111111", "positions_angstrom": [[1.993, 1.491, 8.928], [4.124, 2.274, 7.531], [1.166, 9.123, 12.191], [9.264, 4.665, 6.007], [8.976, 9.07, 10.309], [5.684, 2.677, 5.5], [4.462, 10.184, 9.569], [4.681, 2.654, 10.873], [8.072, 0.927, 10.185], [8.797, 4.752, 7.562], [6.602, 8.404, 12.613], [0.905, 5.792, 9.846], [2.145, 7.383, 7.992], [10.11, 0.345, 8.684], [6.338, 5.231, 10.784], [9.26, 9.225, 12.752], [3.618, 3.415, 9.83], [0.971, 0.713, 7.921], [4.201, 2.12, 5.926], [4.209, 0.537, 5.564], [8.827, 8.846, 6.017], [1.942, 6.046, 12.323], [8.718, 10.283, 9.278], [0.707, 1.694, 6.638], [6.186, 9.282, 5.996], [2.077, 8.446, 6.759], [9.853, 7.606, 6.327], [4.667, 9.713, 6.384], [7.665, 10.472, 16.051], [3.036, 9.557, 10.065], [7.747, 5.038, 11.581], [6.625, 4.676, 9.252], [0.854, 7.152, 8.956], [8.912, 3.919, 11.351], [7.365, 2.613, 7.631], [6.304, 2.471, 11.099], [4.688, 10.034, 7.973], [6.866, 8.103, 19.301], [10.03, 7.011, 11.823], [0.759, 8.331, 10.026], [6.478, 1.113, 16.126], [10.065, 7.369, 7.953], [2.804, 2.816, 5.353], [7.881, 3.848, 8.548], [4.526, 1.182, 10.122], [7.53, 1.552, 11.54], [1.689, 9.894, 7.364], [1.978, 3.761, 7.63], [10.358, 4.443, 11.825], [5.819, 6.752, 10.78], [3.549, 8.567, 6.083], [7.71, 10.076, 8.02], [2.726, 9.369, 11.653], [0.588, 5.84, 11.456], [2.926, 2.761, 8.498], [8.186, 3.61, 5.334], [1.425, 3.113, 6.244], [5.615, 9.31, 10.331], [7.686, 9.48, 13.13], [7.188, 0.453, 12.666], [5.462, 8.171, 11.473], [3.633, 3.045, 14.832], [7.644, 9.488, 14.767], [10.214, 8.575, 11.334], [9.304, 6.249, 5.59], [7.235, 2.443, 6.008], [7.643, 9.903, 6.41], [7.726, 0.898, 5.718], [8.885, 3.499, 9.776], [3.921, 8.275, 12.087], [0.268, 4.088, 5.674], [0.856, 7.983, 5.775], [8.246, 4.815, 23.613], [9.315, 8.318, 20.024], [1.702, 3.062, 23.237], [9.066, 0.827, 16.002], [8.243, 1.316, 23.609], [0.23, 10.063, 21.852], [9.616, 8.312, 22.139], [3.885, 1.368, 19.968], [4.16, 3.128, 17.994], [0.228, 3.064, 21.85], [5.397, 1.461, 17.788], [9.574, 10.046, 18.147], [9.283, 2.746, 17.895], [2.953, 10.07, 21.654], [4.196, 8.352, 20.026], [1.702, 10.063, 23.24], [1.702, 6.562, 23.233], [6.953, 6.562, 23.241], [1.611, 5.103, 14.916], [2.833, 3.179, 19.55], [4.368, 8.315, 22.136], [3.088, 9.996, 19.552], [2.996, 8.315, 23.606], [8.115, 10.008, 19.479], [8.296, 6.564, 19.574], [7.258, 9.552, 17.392], [6.949, 3.062, 23.238], [10.006, 6.558, 18.249], [8.048, 2.909, 19.467], [0.144, 4.321, 18.068], [0.553, 1.314, 23.666], [8.628, 2.566, 12.208], [2.996, 4.812, 23.604], [9.616, 1.313, 22.138], [0.225, 1.127, 17.486], [5.805, 8.317, 23.666], [5.478, 3.062, 21.848], [9.997, 7.974, 16.095], [9.15, 1.276, 20.071], [1.502, 2.049, 13.891], [3.323, 9.169, 16.082], [2.955, 6.564, 21.65], [6.331, 3.743, 14.295], [5.481, 6.565, 21.851], [4.364, 1.312, 22.138], [0.555, 4.816, 23.663], [7.488, 6.644, 17.305], [8.204, 10.063, 21.655], [6.951, 10.063, 23.238], [9.614, 4.813, 22.139], [8.246, 8.313, 23.611], [5.471, 4.733, 18.457], [0.555, 8.31, 23.664], [3.011, 6.812, 19.371], [0.566, 8.616, 18.152], [6.702, 3.267, 17.774], [2.437, 7.848, 14.688], [1.338, 10.5, 18.88], [6.969, 4.934, 19.708], [8.203, 6.563, 21.655], [0.231, 6.562, 21.844], [5.804, 4.813, 23.663], [6.732, 1.127, 19.243], [1.915, 5.053, 18.804], [4.367, 4.813, 22.134], [5.802, 1.312, 23.664], [2.949, 3.059, 21.651], [2.995, 1.315, 23.614], [4.146, 4.835, 20.006], [8.2, 3.067, 21.654], [4.08, 10.407, 17.77], [5.482, 10.064, 21.845], [0.999, 2.945, 16.477], [9.166, 6.579, 16.61], [1.089, 2.589, 18.914], [3.046, 0.284, 12.336], [1.872, 3.374, 15.024], [2.58, 6.264, 13.938], [4.858, 4.026, 13.513], [5.152, 8.392, 16.272], [1.235, 10.06, 16.448], [7.883, 3.055, 15.668], [9.468, 4.622, 19.828], [3.173, 1.396, 13.666], [0.337, 9.331, 14.433], [2.509, 7.982, 17.636], [9.434, 4.896, 16.32], [4.205, 5.631, 13.902], [5.11, 4.428, 11.568], [4.109, 2.556, 12.522], [6.166, 7.954, 17.611], [3.605, 0.255, 14.922], [1.558, 8.102, 19.853], [4.91, 6.583, 18.089]]}, "structure_after_r2SCAN": {"cell_angstrom": [10.5, 10.5, 29.0], "elements": "O O O Si O O Si Si O O O O O O Si O O Si Si O O O Si O O Si Si Si Si O O O Si Si O O O O O O O O O Si O Si O O O O O O Si Si Si O Si O Si O Si O O Si O Si Si O O O O O O O Hf O O O Hf O O O Hf O O O O Hf Hf Hf O Hf Hf Hf O Hf Hf O Hf O Hf Hf O O O Hf Hf O O O O O Hf O O O Hf O O O Hf Hf O Hf O Hf Hf O O O O O O O O O Hf O O O O O O O O Ge O O Ge Ge Ge O O Ca O Ge Ca O O O O O Ge O O O", "tags": "0010101110110011100001100000111101010111100011001100110001111111000011002121222112111212221121211121112122122111121222122221211111122211222212121111111111111111111111", "positions_angstrom": [[1.993, 1.491, 8.928], [4.124, 2.274, 7.531], [1.075, 9.216, 12.13], [9.264, 4.665, 6.007], [8.982, 8.904, 10.123], [5.684, 2.677, 5.5], [4.406, 10.196, 9.553], [4.71, 2.648, 10.844], [8.196, 0.815, 10.285], [8.797, 4.752, 7.562], [6.477, 8.304, 12.473], [0.798, 5.756, 9.788], [2.145, 7.383, 7.992], [10.11, 0.345, 8.684], [6.308, 5.194, 10.717], [9.15, 9.233, 12.511], [3.622, 3.4, 9.827], [0.971, 0.713, 7.921], [4.201, 2.12, 5.926], [4.209, 0.537, 5.564], [8.827, 8.846, 6.017], [1.946, 5.973, 12.162], [8.739, 10.228, 9.247], [0.707, 1.694, 6.638], [6.186, 9.282, 5.996], [2.077, 8.446, 6.759], [9.853, 7.606, 6.327], [4.667, 9.713, 6.384], [7.74, 10.296, 15.703], [2.954, 9.68, 10.094], [7.706, 5.042, 11.543], [6.608, 4.655, 9.202], [0.854, 7.152, 8.956], [8.849, 3.894, 11.36], [7.365, 2.613, 7.631], [6.353, 2.443, 10.938], [4.688, 10.034, 7.973], [6.718, 7.894, 18.857], [10.034, 6.999, 11.817], [0.82, 8.297, 10.044], [6.665, 1.007, 15.583], [10.065, 7.369, 7.953], [2.804, 2.816, 5.353], [7.881, 3.848, 8.548], [4.508, 1.161, 10.159], [7.502, 1.505, 11.524], [1.689, 9.894, 7.364], [1.978, 3.761, 7.63], [10.294, 4.419, 11.841], [5.737, 6.682, 10.634], [3.549, 8.567, 6.083], [7.71, 10.076, 8.02], [2.666, 9.306, 11.644], [0.537, 5.794, 11.401], [2.926, 2.761, 8.498], [8.186, 3.61, 5.334], [1.425, 3.113, 6.244], [5.519, 9.255, 10.277], [7.581, 9.375, 12.922], [7.065, 0.395, 12.618], [5.335, 8.062, 11.342], [3.713, 3.322, 14.77], [7.672, 9.192, 14.537], [10.176, 8.547, 11.25], [9.304, 6.249, 5.59], [7.235, 2.443, 6.008], [7.643, 9.903, 6.41], [7.726, 0.898, 5.718], [8.85, 3.457, 9.795], [3.78, 8.073, 11.901], [0.268, 4.088, 5.674], [0.856, 7.983, 5.775], [8.079, 4.57, 23.181], [9.177, 8.109, 19.564], [1.535, 2.817, 22.805], [9.192, 0.555, 15.561], [8.077, 1.071, 23.177], [0.063, 9.818, 21.42], [9.45, 8.068, 21.706], [3.69, 1.135, 19.613], [4.059, 2.844, 17.571], [0.061, 2.82, 21.418], [5.343, 1.282, 17.063], [9.483, 9.874, 17.753], [9.175, 2.561, 17.443], [2.786, 9.825, 21.222], [4.058, 8.089, 19.632], [1.535, 9.818, 22.807], [1.536, 6.317, 22.801], [6.786, 6.318, 22.809], [1.622, 5.177, 14.746], [2.752, 2.92, 19.123], [4.202, 8.07, 21.703], [3.017, 9.76, 19.113], [2.83, 8.07, 23.173], [7.952, 9.842, 19.029], [8.136, 6.332, 19.136], [7.159, 9.458, 17.017], [6.782, 2.817, 22.806], [9.864, 6.312, 17.868], [7.89, 2.696, 18.985], [0.036, 4.151, 17.667], [0.387, 1.069, 23.233], [8.534, 2.561, 12.27], [2.83, 4.567, 23.172], [9.449, 1.068, 21.706], [0.202, 0.954, 17.155], [5.638, 8.072, 23.234], [5.311, 2.817, 21.415], [10.034, 7.84, 15.836], [8.984, 1.068, 19.639], [1.712, 2.093, 13.694], [3.252, 9.194, 15.777], [2.788, 6.32, 21.217], [6.366, 3.853, 14.171], [5.314, 6.32, 21.419], [4.197, 1.067, 21.706], [0.388, 4.571, 23.231], [7.432, 6.524, 16.827], [8.037, 9.818, 21.222], [6.785, 9.818, 22.806], [9.447, 4.569, 21.706], [8.08, 8.068, 23.179], [5.316, 4.49, 17.936], [0.389, 8.066, 23.232], [2.886, 6.557, 18.972], [0.384, 8.383, 17.918], [6.596, 3.083, 17.258], [2.398, 7.907, 14.429], [1.212, 10.238, 18.56], [6.809, 4.719, 19.203], [8.036, 6.318, 21.223], [0.064, 6.318, 21.412], [5.637, 4.568, 23.23], [6.598, 0.974, 18.689], [1.837, 4.845, 18.313], [4.2, 4.568, 21.701], [5.636, 1.068, 23.232], [2.783, 2.814, 21.218], [2.828, 1.07, 23.181], [4.031, 4.601, 19.559], [8.033, 2.822, 21.222], [4.128, 10.212, 17.488], [5.316, 9.819, 21.413], [0.944, 2.894, 16.15], [9.12, 6.434, 16.192], [0.966, 2.391, 18.563], [3.225, -0.061, 12.67], [1.933, 3.453, 14.824], [2.606, 6.307, 13.741], [4.861, 4.11, 13.466], [5.045, 8.29, 15.876], [1.348, 10.202, 16.002], [8.009, 2.921, 15.199], [9.309, 4.405, 19.429], [3.344, 1.367, 13.642], [0.13, 9.417, 14.262], [2.446, 8.076, 17.38], [9.415, 4.769, 15.859], [4.26, 5.768, 13.701], [5.112, 4.367, 11.517], [4.236, 2.468, 12.502], [6.051, 7.743, 17.164], [3.958, 0.618, 15.122], [1.342, 7.657, 19.491], [4.807, 6.364, 17.598]]}, "run_times": ["melt and quench of 2 cells with the learned potential PET-MAD, 64 runs (166 atoms): 2,285 to 4,811 s each on 4 vCPUs (AMD EPYC, Intel Xeon).", "r²SCAN relaxation, 128 runs (166 atoms): 95 to 694 s each on 16 vCPUs (AMD EPYC, Intel Xeon).", "HSE06 single point, 4 runs (166 atoms): 393 to 558 s each on 16 vCPUs (AMD EPYC)."]}